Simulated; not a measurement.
{"formula": "SrMnAl4", "space_group": "Pmma", "property": "relaxed structure and formation energy", "method": {"name": "r²SCAN", "program": "dft", "known_error": "On magnetic metals in our tests, it missed measured formation enthalpies by 0.08 eV per atom and volumes by 2% on average. Its competing phases and elements may have used any of our builds. Put on one zero, their energies agreed within 0.13 meV per atom in nine of ten, but about one magnetic run in fifty ended in another state."}, "notes": ["A learned potential took the relaxation's first steps, and DFT finished it. No distortion of lower symmetry was looked for, except any that an order of spins or orbitals brings, so the crystal may be unstable against one.", "The hull is built from a list of measured and predicted phases of these elements, in the same method. Most of those were relaxed by a learned potential and then loosely by DFT, which in a few left the potential's cell as it was.", "In our tests the cohesive energies of 22 transition metals missed by 0.4 eV per atom on average, and a compound carries its elements' errors in proportion.", "The states at the Fermi level are averaged over about 0.1 eV.", "A label such as Al1 counts that element's sites, in the structure's order.", "Our list of phases has no other structure of this formula, so none was compared.", "r²SCAN can give a metal moments that are too large, or that the real one lacks, and can choose the wrong order."], "structure": {"cell": {"a": 7.954, "b": 4.051, "c": 7.363}, "sites": [["Sr", "2e", 0.25, 0, 0.3924], ["Mn", "2e", 0.25, 0, 0.8142], ["Al", "2a", 0, 0, 0], ["Al", "2f", 0.25, 0.5, 0.0461], ["Al", "4j", 0.0628, 0.5, 0.7262]], "relaxed_in": "r²SCAN", "before_relaxation": {"source": "a calculated one from the Alexandria database", "space_group": "Pmma", "cell": {"a": 8.005, "b": 4.012, "c": 7.358}, "sites": [["Sr", "2e", 0.25, 0, 0.3902], ["Mn", "2e", 0.25, 0, 0.8199], ["Al", "2a", 0, 0, 0], ["Al", "2f", 0.25, 0.5, 0.045], ["Al", "4j", 0.0674, 0.5, 0.7197]]}}, "values": {"formation_energy_eV_per_atom": -0.217, "energy_above_hull_meV_per_atom": 75, "cohesive_energy_eV_per_atom": 3.45, "band_gap_eV": 0.0, "states_at_fermi_level_per_eV_per_atom": 0.37, "unenhanced_sommerfeld_coefficient_mJ_per_K2_per_mol_of_atoms": 0.88, "density_g_per_cm3": 3.51, "volume_Å3_per_atom": 19.77, "magnetic_order": "ferromagnetic", "kind_of_order_is_decided_in_this_method": true, "net_moment_μB_per_formula_unit": 2.55, "dimensions_of_bonding": 3, "is_polar": false, "nearest_neighbours_Å": {"Mn–Al": 2.41, "Sr–Mn": 3.11}, "neighbours": {"Sr": "1 Mn at 3.11 Å and 12 Al at 3.26 to 3.52 Å", "Mn": "8 Al (2 at 2.41, 4 at 2.60 and 2 at 2.65 Å) and 1 Sr at 3.11 Å", "Al1": "2 Mn at 2.41 Å (180° apart), 8 Al (4 at 2.86 and 4 at 2.90 Å) and 2 Sr at 3.51 Å", "Al2": "2 Mn at 2.65 Å, 8 Al (2 at 2.79, 4 at 2.86 and 2 at 3.00 Å) and 2 Sr at 3.26 Å [distorted cuboctahedron]", "Al3": "2 Mn at 2.60 Å, 5 Al at 2.79 to 3.00 Å and 4 Sr (2 at 3.32 and 2 at 3.52 Å) [1 more Al at 3.48 Å]"}, "lowest_mixture_of_other_formulas": [{"formula": "SrAl4", "space_group": "I4/mmm", "share_of_atoms": 0.417, "formation_energy_eV_per_atom": -0.26, "structure_is_from": "the Materials Project"}, {"formula": "MnAl", "space_group": "P4/mmm", "share_of_atoms": 0.333, "formation_energy_eV_per_atom": -0.324, "structure_is_from": "the Materials Project"}, {"formula": "SrAl2", "space_group": "Imma", "share_of_atoms": 0.25, "formation_energy_eV_per_atom": -0.3, "structure_is_from": "the Materials Project"}], "energy_above_that_mixture_meV_per_atom": 75}, "notes_on_the_results": {"notes": ["The formation energy is relative to fcc Sr (ferromagnetic in r²SCAN, unlike the real metal; the moments lower that metal by about 8 meV per Sr atom), antiferromagnetic δ-Mn (lower in r²SCAN than its usual form) and fcc Al."]}, "run_times": {"relaxation_and_ground_state": ["The learned potential PET-OMat, first guess at the structure, which DFT may not use (12 atoms): 7 s on 4 vCPUs (AMD EPYC).", "r²SCAN single point, 7 runs (12 atoms): from 10 s (144 k-points, light settings) to 29 s (144 k-points, spin-polarised, light settings) on 4 vCPUs (AMD EPYC), summing to 2.2 min.", "r²SCAN single point, 19 runs (spin-polarised): from 8 s (24 atoms, 72 k-points, light settings) to 22 s (24 atoms, 200 k-points) on 16 vCPUs (AMD EPYC), summing to 3.5 min.", "r²SCAN relaxation, 3 runs (spin-polarised): from 18 s (12 atoms, 168 k-points, 6 steps) to 22 s (24 atoms, 84 k-points, 6 steps) on 16 vCPUs (AMD EPYC), summing to 60 s.", "r²SCAN single point with band energies (12 atoms, 400 k-points, bands at 184 k-points, spin-polarised): 14 s on 16 vCPUs (AMD EPYC).", "Together these used 86 vCPU-minutes."]}}